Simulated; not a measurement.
{"material": "CaAl₂ on GaN(000-1)", "family": "contacts to nitride semiconductors", "design": {"semiconductor": "GaN", "face": "(000-1)", "contact": "CaAl2"}, "name": "CaAl₂ on GaN(000-1)", "semiconductor": "GaN", "semiconductor_face": "(000-1)", "contact": "CaAl2", "contact_structure": "relaxed from COD 1010450", "contact_space_group": "Fd-3m", "spin": "none, so any magnetic order is left out", "terminating_element": null, "segregated_element": null, "method": "Periodic cells of alternating semiconductor and contact, each with two interfaces and its own orientation of the contact, which takes the strain. The learned potential PET-MAD chose each cell's endings and arrangement. Our DFT code then relaxed all but the semiconductor's middle in r²SCAN (PAW, 480 eV). A barrier joins r²SCAN's Fermi level to the bulk's HSE06 band edges through the electrostatic potential in that middle, with spin–orbit coupling in the valence edge. It is the named face's, and the interface energy is the mean of that face's and the opposite one's. The interface energy is against the bulk semiconductor and the strained contact, whose strain energy is the learned potential's, at the chemical potentials given, which are in the middle of any range that is left free, and against the pure element for any added atoms. That with no reservoir has each cell at the potentials that favour it least, of those that the two crystals allow. A relaxation has settled once its forces are under 0.12 eV/Å and the next step promises under 0.03 eV, or once they are under 0.35 eV/Å and two steps have gained under 0.03 eV.", "check_against_measurements": {"summary": "This method failed its comparison with measurements on such contacts. Against published electron barriers of 13 contacts on GaN and AlN, it was 1.16 eV off (root mean square), though studies of n-type and p-type layers differ by more than that among themselves. Within one study, the difference between two contacts was 1.00 eV off, which is worse than the 0.42 eV of predicting none. AlGaN₂, BN, most compounds and interface energies are unchecked. That comparison came before the search was made to favour stoichiometric faces, and a rerun of most of its cases was still worse than predicting none. The calculated gaps of GaN and AlN are 3.15 and 5.61 eV, against a measured 3.43 (Liu et al., MRS Proceedings) and 6.02 (Physical Review B 82, 075208, 2010). So these values are this method's, and aren't known to be a real contact's.", "properties": {}}, "notes": ["on this polar face the barrier is rough, as the potential's slope in the semiconductor's middle is followed in a straight line to the face", "every interface is clean and at 0 K; the search lets the outer 3 to 4 Å of each crystal mix, which for a reactive metal can take up most or all of the contact, as that may be only 11 Å thick", "the search is short and can miss the lowest arrangement, and the barriers have no image lowering or band bending", "the k-mesh is shifted to leave out the zone's centre, so states at a band's very edge aren't sampled; a negative barrier means that the Fermi level lies in the band, and its size is rough", "VASP supplied the band edges' small steps from the k-mesh to the true extrema, and the spin–orbit shift", "in choosing the cells, any more or less N than a stoichiometric face has was priced at whichever end of the semiconductor's range of chemical potentials favours it least", "the search could add or remove outer atoms, so the element that meets the contact needn't be the one that usually ends this face"], "caution": "Some of these results are doubtful; see the notes after them.", "electron_barrier_eV": 0.43, "hole_barrier_eV": 2.72, "hse06_band_gap_eV": 3.15, "interface_energy_J_per_m2": -0.58, "interface_energy_with_no_reservoir_J_per_m2": 0.21, "values_are": "means over the cells", "cells_without_a_result": 0, "barrier_standard_error_eV": 0.27, "barrier_standard_error_is": "from the 0.27 eV by which such a contact's cells usually scatter", "chemical_potentials_against_the_elements_eV": {"Ga": -0.65, "N": -0.65, "Ca": -0.55, "Al": -0.27}, "cells": [{"contact_face": "(111)", "contact_strains_percent": [-2.2, -2.2], "area_angstrom2": 26.4, "formula": "Al12Ca6Ga24N28", "electron_barrier_eV": 0.43, "hole_barrier_eV": 2.72, "interface_energy_J_per_m2": -0.58, "rough_electron_barrier_at_the_opposite_face_eV": 2.17, "depth_of_the_deepest_atom_whose_bonding_differs_from_the_bulks_angstrom": 5.2, "k_mesh": [6, 6, 1], "largest_force_eV_per_angstrom": 0.092, "relaxation_settled": true, "thickest_mixed_layer_angstrom": 2.9, "contact_atoms": 18, "contact_atoms_over_3.6_angstrom_from_the_semiconductors": 9, "structure_from_the_learned_potential": {"lattice_angstrom": [[4.783, 2.761, 0.0], [-4.783, 2.761, 0.0], [0.302, 1.015, 36.832]], "species": ["Ca", "Al", "Ca", "N", "Al", "Al", "N", "N", "N", "Al", "Al", "Ga", "N", "N", "Ga", "Ga", "N", "Ga", "Ga", "Ga", "N", "N", "N", "Ga", "Ga", "Ga", "N", "N", "N", "Ga", "Ga", "Ga", "N", "N", "N", "Ga", "Ga", "Ga", "N", "N", "N", "Ga", "Ga", "Ga", "N", "N", "N", "Ga", "Ga", "Ga", "N", "N", "N", "Ga", "Ga", "Ga", "N", "N", "N", "Ca", "Ca", "Al", "Al", "Al", "Ca", "Al", "Ca", "Al", "Al", "Al"], "cartesian_positions_angstrom": [[-0.29, 0.866, -15.736], [-1.858, 3.378, -14.543], [1.244, 3.329, -13.83], [-0.997, 1.974, -13.599], [4.27, 2.98, -13.105], [-0.783, 2.335, -11.599], [0.891, 3.205, -11.424], [4.077, 3.154, -11.288], [-2.27, 3.156, -10.834], [2.417, 2.325, -10.696], [0.838, 4.947, -10.664], [-2.278, 3.171, -8.75], [2.434, 2.369, -8.802], [0.783, 4.989, -8.778], [4.033, 3.096, -7.874], [0.936, 3.242, -7.86], [-0.937, 2.388, -7.624], [-1.515, 2.717, -5.614], [-0.035, -0.026, -5.536], [1.603, 2.804, -5.529], [-3.148, 3.656, -4.986], [3.187, 3.702, -4.827], [-0.017, 3.675, -4.829], [-3.188, 3.682, -2.917], [3.188, 3.682, -2.917], [0.0, 3.682, -2.917], [-1.594, 2.761, -2.277], [0.0, 0.0, -2.277], [1.594, 2.761, -2.277], [-1.594, 2.761, -0.32], [0.0, 0.0, -0.32], [1.594, 2.761, -0.32], [-3.188, 3.682, 0.32], [3.188, 3.682, 0.32], [0.0, 3.682, 0.32], [-3.188, 3.682, 2.277], [3.188, 3.682, 2.277], [0.0, 3.682, 2.277], [-1.594, 2.761, 2.917], [0.0, 0.0, 2.917], [1.594, 2.761, 2.917], [-1.594, 2.764, 4.864], [0.001, 0.003, 4.864], [1.594, 2.764, 4.864], [-3.188, 3.684, 5.511], [3.188, 3.684, 5.511], [-0.001, 3.685, 5.511], [0.0, 3.69, 7.452], [-3.185, 3.682, 7.452], [3.183, 3.684, 7.452], [-0.002, 0.013, 8.101], [1.586, 2.76, 8.102], [-1.588, 2.761, 8.101], [1.56, 2.724, 10.033], [-0.02, 0.058, 10.032], [-1.539, 2.76, 10.033], [-0.009, 3.732, 10.77], [-3.147, 3.673, 10.774], [3.154, 3.659, 10.77], [-3.188, 1.844, 12.221], [3.192, 1.847, 12.596], [0.789, 0.497, 14.932], [0.789, 3.223, 14.932], [-1.569, 1.865, 14.921], [3.187, 1.866, 16.516], [1.597, 4.624, 17.208], [-0.004, 1.869, 17.811], [2.381, 3.262, 19.503], [-2.392, 3.266, 19.576], [-0.022, 4.636, 19.577]]}, "structure_relaxed_in_r2scan": {"lattice_angstrom": [[4.783, 2.761, 0.0], [-4.783, 2.761, 0.0], [0.287, 1.056, 36.834]], "species": ["Ca", "Al", "Ca", "N", "Al", "Al", "N", "N", "N", "Al", "Al", "Ga", "N", "N", "Ga", "Ga", "N", "Ga", "Ga", "Ga", "N", "N", "N", "Ga", "Ga", "Ga", "N", "N", "N", "Ga", "Ga", "Ga", "N", "N", "N", "Ga", "Ga", "Ga", "N", "N", "N", "Ga", "Ga", "Ga", "N", "N", "N", "Ga", "Ga", "Ga", "N", "N", "N", "Ga", "Ga", "Ga", "N", "N", "N", "Ca", "Ca", "Al", "Al", "Al", "Ca", "Al", "Ca", "Al", "Al", "Al"], "cartesian_positions_angstrom": [[-0.29, 0.848, -15.728], [-1.885, 3.394, -14.511], [1.246, 3.322, -13.79], [-0.985, 1.988, -13.607], [4.283, 2.995, -13.1], [-0.792, 2.338, -11.587], [0.885, 3.209, -11.421], [4.071, 3.161, -11.29], [-2.282, 3.159, -10.829], [2.414, 2.327, -10.701], [0.83, 4.951, -10.661], [-2.294, 3.179, -8.742], [2.422, 2.373, -8.804], [0.772, 4.994, -8.771], [4.018, 3.118, -7.89], [0.912, 3.237, -7.875], [-0.946, 2.393, -7.63], [-1.512, 2.714, -5.62], [-0.032, -0.021, -5.523], [1.603, 2.796, -5.524], [-3.148, 3.656, -4.96], [3.186, 3.703, -4.824], [-0.017, 3.674, -4.828], [-3.188, 3.682, -2.917], [3.188, 3.682, -2.917], [0.0, 3.682, -2.917], [-1.594, 2.761, -2.277], [0.0, 0.0, -2.277], [1.594, 2.761, -2.277], [-1.594, 2.761, -0.32], [0.0, 0.0, -0.32], [1.594, 2.761, -0.32], [-3.188, 3.682, 0.32], [3.188, 3.682, 0.32], [0.0, 3.682, 0.32], [-3.188, 3.682, 2.277], [3.188, 3.682, 2.277], [0.0, 3.682, 2.277], [-1.594, 2.761, 2.917], [0.0, 0.0, 2.917], [1.594, 2.761, 2.917], [-1.595, 2.763, 4.861], [-0.002, 0.003, 4.861], [1.592, 2.763, 4.861], [-3.189, 3.683, 5.511], [3.185, 3.684, 5.511], [-0.002, 3.686, 5.512], [-0.003, 3.691, 7.456], [-3.188, 3.683, 7.455], [3.18, 3.685, 7.455], [-0.004, 0.014, 8.1], [1.583, 2.761, 8.1], [-1.59, 2.762, 8.1], [1.554, 2.727, 10.043], [-0.025, 0.058, 10.042], [-1.547, 2.759, 10.044], [-0.014, 3.737, 10.765], [-3.15, 3.672, 10.77], [3.144, 3.658, 10.77], [-3.202, 1.85, 12.249], [3.184, 1.845, 12.612], [0.804, 0.492, 14.946], [0.801, 3.201, 14.921], [-1.544, 1.856, 14.904], [3.198, 1.855, 16.496], [1.604, 4.608, 17.198], [0.018, 1.857, 17.822], [2.4, 3.247, 19.504], [-2.383, 3.267, 19.546], [-0.018, 4.635, 19.561]]}}], "notes_on_the_results": {"notes": ["in cell 1 the two interfaces together hold much more N than the semiconductor's formula gives, as the search could add and remove atoms; a real contact with less N to draw on could have another barrier", "in its cell the two crystals have mixed, so the interface isn't abrupt: the barrier there is that of the mixed layer found, and not of the contact's own crystal and face, and the interface energy includes the heat of that reaction, as far as this thin cell and short search let it go", "the search could add or remove atoms at the chemical potentials given, as if from a reservoir, and the interface energy includes what that gained; had the two crystals been their only source, with pure elements left over, the same cells would give 0.21 J/m², or less if those elements reacted in turn"]}, "run_times": ["structure search with the learned potential PET-MAD (70 atoms): 473 s on 16 vCPUs (AMD EPYC).", "r²SCAN relaxation in our DFT code (70 atoms): 76 s on 16 vCPUs (AMD EPYC).", "r²SCAN single point in our DFT code (70 atoms): 117 s on 16 vCPUs (AMD EPYC)."]}